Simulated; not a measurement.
{"formula": "ZnBeTe2", "space_group": "Pmc2_1", "property": "large polarons", "method": {"name": "r²SCAN+rVV10, by Fröhlich's model and Feynman's solution of it, from the band masses, the Born charges and the vibrations at Γ, with the response to a field in r²SCAN", "program": "dft", "known_error": "In our tests on six simple semiconductors and halides, the electrons' coupling lay within 20% of the value that follows from measurements in five (listed by Devreese, arXiv:cond-mat/0004497) and was half of it in CuCl (whose measured phonon we took from memory), and holes, edges of d or f bands and compounds of Pb, Bi or Po weren't tested."}, "notes": ["Spin–orbit coupling is left out. Where an edge is made of the levels of Te, other than s levels, it can change that carrier's mass severalfold, and the other values change with the mass.", "Masses are in electron masses, at the polar phonons' energy from each band edge, and α is the Fröhlich coupling. The model leaves out short-range forces, which can trap a carrier whatever its α.", "Here k is in the reciprocal vectors of the cell that is given.", "The remaining notes are on the crystal's structure and ground state.", "The gap in r²SCAN+rVV10 is typically 20 to 30% too narrow, by our tests.", "With spin–orbit coupling a gap in r²SCAN+rVV10 is usually too narrow, so it needn't be nearer the real one than the gap without."], "structure": {"cell": {"a": 4.118, "b": 7.172, "c": 6.815}, "sites": [["Zn", "2a", 0, 0.1702, 0], ["Be", "2b", 0.5, 0.3381, 0.4963], ["Te", "2a", 0, 0.1796, 0.385], ["Te", "2b", 0.5, 0.3486, 0.8568]], "relaxed_in": "r²SCAN+rVV10", "starting_structure": "a calculated one from the Alexandria database"}, "values": {"electron_frohlich_coupling": 0.362, "electron_polaron_binding_meV": 12, "electron_polaron_mass_m_e": 0.34, "hole_frohlich_coupling": 0.41, "hole_polaron_binding_meV": 14, "hole_polaron_mass_m_e": 0.44, "mean_longitudinal_polar_phonon_meV": 34}, "ground_state": {"method": "r²SCAN+rVV10", "program": "dft", "energy_above_hull_meV_per_atom": 18, "magnetic_order": "none"}, "notes_on_the_results": {"notes": ["ε∞ is 7.28 and ε₀ is 9.14, and 1/ε∞ − 1/ε₀, as a mean over directions, is 0.0279. The longitudinal polar modes that screen most lie between 23 and 59 meV.", "Electrons, at the zone-boundary point k = (0.5, 0.5, 0): the conductivity mass is 0.32, and α uses ⟨√m⟩² = 0.38. Summed over the polar modes, α is 0.36, and with a mean phonon of 34 meV the length √(ħ/2mω) is 17.2 Å. The polaron is bound by 12.2 meV, and its mass is 0.34. With the band's anisotropy, the coupling is taken to add to the polaron's mass as α = 0.44 would in a round band. By direction and band, the masses run from about 0.16 to 1.2 or more, so one mass stands for them only roughly.", "Holes, at Γ: the conductivity mass is 0.40, and α uses ⟨√m⟩² = 0.50. Summed over the polar modes, α is 0.41, and with a mean phonon of 33 meV the length √(ħ/2mω) is 15.1 Å. The polaron is bound by 13.8 meV, and its mass is 0.44. With the band's anisotropy, the coupling is taken to add to the polaron's mass as α = 0.58 would in a round band. By direction and band, the masses run from about 0.15 to 1.1 or more, so one mass stands for them only roughly."]}, "run_times": {"this_property": ["r²SCAN+rVV10 finite-difference Γ-point phonons with their ground state (8 atoms, 72 k-points): 88 s on 16 vCPUs (Intel Xeon).", "r²SCAN DFPT permittivity and Born charges with their ground state (8 atoms, 72 k-points, further k-points of its own for the field's response): 32 s on 16 vCPUs (AMD EPYC).", "r²SCAN+rVV10 single point with band energies, 2 runs (8 atoms, 54 k-points, bands at 56 k-points): 23 s each on 4 vCPUs (Intel Xeon).", "Together these used 35 vCPU-minutes."]}}